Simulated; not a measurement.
{"formula": "Mg13Al14", "space_group": "Im-3m", "property": "orbital make-up of the electronic states", "method": {"name": "r²SCAN, with Löwdin's projections of the states", "program": "our DFT code", "known_error": "In our tests on 61 crystals, our DFT code and VASP agreed within 0.05 eV on a centre and 1 point on a share nine times in ten, but another choice of orbitals often changes a share by 10 to 60% of itself, and typically moves a centre by 0.1 eV, or by 0.3 for an early metal's d and 0.7 for a metal's p."}, "notes": ["Our DFT code projects the states on free atoms' orbitals, made orthogonal by Löwdin's method, and our own script averages over energy, so counts and shares are approximate.", "A shell's centre is the mean energy of the middle 80% of its filled states, over all its element's atoms, and its marks are the means around their 10% and 90% points. Its count includes its share of the bonds, so a formally empty shell has one too.", "Energies are from the Fermi level, and states are counted down to −17 eV. A shell may have gaps between its marks, so its centre is a mean and needn't be a level. Weight in a distant band can pull a mark far out, and the centre too.", "Densities of states are of both spins, and are converged to about 5%, except beside narrow peaks and in dips. Those at the Fermi level are averaged over about 0.1 eV, so beside a steep edge they take in its tail.", "The remaining notes are on the crystal's structure and ground state.", "A real form can lie above another if it is made at high pressure or temperature. DFT can also misrank two forms, as r²SCAN puts rutile above anatase, and hcp Co above bcc."], "caution": "Some of these results are doubtful; see the notes after them.", "values": {"filled_shells": {"Al 3p": {"electrons_per_atom": 2.6, "centre_eV": -3.49, "lower_mark_eV": -7.1, "upper_mark_eV": -0.7}}, "states_at_the_fermi_level_per_eV_per_atom": 0.35, "mean_states_per_eV_per_atom_in_ranges_from_the_fermi_level": {"−1.5 to 0 eV": 0.39, "−0.3 to 0 eV": 0.38, "0 to 0.3 eV": 0.36, "0 to 1.5 eV": 0.39}, "shares_at_the_fermi_level_percent": {"Al 3p": 52, "the rest": 48}, "states_at_the_fermi_level_per_eV_per_atom_of_its_element": {"Al 3p": 0.35}}, "structure": {"cell": {"a": 10.09}, "sites": [["Mg", "2a", 0, 0, 0], ["Mg", "24h", 0, 0.3425, 0.3425], ["Al", "12e", 0.3037, 0, 0], ["Al", "16f", 0.1709, 0.1709, 0.1709]], "relaxed_in": "r²SCAN", "starting_structure": "a calculated one from the Materials Project"}, "ground_state": {"method": "r²SCAN", "program": "our DFT code", "energy_above_hull_meV_per_atom": 101, "magnetic_order": "none"}, "notes_on_the_results": {"notes": ["Within 1.5 eV of the Fermi level the density of states, per eV and atom and averaged over about 0.1 eV, is highest (0.47) at −0.40 eV. Within 1.5 eV of the Fermi level it is lowest (0.32) at −0.80 eV.", "The rest of the states lies in shells that aren't named, such as most elements' outer s, or in no orbital, as between the atoms. At the Fermi level it is so large that the named shells are a poor description. Most metals' empty p shells aren't projected on, so their neighbours' counts and shares take in part of that weight.", "The remaining notes are on the crystal's structure and ground state.", "Another structure of this formula, one built by analogy with a form of Ca₁₃Al₁₄, in space group C2/m, lies 46 meV per atom below the crystal."]}, "run_times": {"this_property": ["Our DFT code, r²SCAN single point with density of states (27 atoms, 5×5×5 k-mesh, 9×9×9 k-mesh for the density of states): 19 s on 16 vCPUs (AMD EPYC)."]}}